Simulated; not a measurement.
{"formula": "Li2Mg2(SO4)3", "space_group": "Pbcn", "property": "refractive index and optical absorption", "method": {"name": "r²SCAN by independent particles, moved to HSE06's gap, without excitons, local fields, phonons or spin–orbit coupling", "program": "dft", "known_error": "In our tests on 54 crystals with direct gaps over 1.2 eV, it missed the refractive index measured below the gap by 3% on average, while Abbe numbers were about a quarter too high, and absorption near the edge was often only half the measured."}, "notes": ["The onsets share the error of HSE06's gap. In our tests on 19 crystals other than halides to which it gave over 6 eV, HSE06 missed the measured gap, mostly an edge of absorption, by 0.65 eV on average, and was usually too narrow.", "The remaining notes are on the crystal's structure and ground state.", "The gap in r²SCAN is typically 20 to 30% too narrow, by our tests."], "values": {"refractive_index_at_long_wavelengths": 1.54, "electronic_permittivity": 2.36, "refractive_index_at_589_nm": 1.55, "refractive_index_at_589_nm_by_polarisation": {"along a": 1.55, "along b": 1.54, "along c": 1.55}, "birefringence_at_long_wavelengths": 0.006, "birefringence_at_589_nm": 0.006, "abbe_number": 91, "onset_of_direct_absorption_at_1_per_μm_eV": 9.09, "onset_above_band_gap_eV": 1.33, "onset_of_direct_absorption_at_10_per_μm_eV": 10.01, "direct_absorption_at_589_nm_per_μm": 0, "efficiency_of_an_ideal_solar_cell_0.5_μm_thick_by_direct_absorption_percent": 0.0}, "structure": {"cell": {"a": 12.143, "b": 8.56, "c": 8.707}, "sites": [["Li", "8d", 0.1808, 0.2146, 0.2233], ["Mg", "8d", 0.1106, 0.2542, 0.5417], ["S", "4c", 0, 0.4528, 0.25], ["S", "8d", 0.1484, 0.1049, 0.8953], ["O", "8d", 0.0353, 0.1483, 0.9305], ["O", "8d", 0.0629, 0.4535, 0.6412], ["O", "8d", 0.0786, 0.3491, 0.332], ["O", "8d", 0.16, 0.0672, 0.3925], ["O", "8d", 0.1819, 0.1671, 0.7432], ["O", "8d", 0.2226, 0.1697, 0.015]], "relaxed_in": "r²SCAN", "starting_structure": "a measured one from the Crystallography Open Database"}, "ground_state": {"method": "r²SCAN", "program": "dft", "energy_above_hull_meV_per_atom": 0, "magnetic_order": "none"}, "notes_on_the_results": {"notes": ["Every transition is moved up by 1.24 eV, which makes the least direct gap 7.77 eV, as in HSE06. That is also its band gap.", "The transition across r²SCAN's least direct gap, at Γ, is forbidden or nearly so: its Kane energy 2|p|²/m is under 0.01 eV. The first transition at that point whose mean Kane energy is 1 eV or more lies 1.92 eV higher.", "Direct absorption that is under 1 per μm, but can still matter in a thick piece, begins at the least direct gap of 7.77 eV.", "Some polarisation reaches 1 per μm at 9.05 eV, and at 9.23 eV all of them do, a spread of 0.18 eV. By axis, it is first reached at 9.23 eV along a, 9.05 eV along b and 9.05 eV along c.", "Up to 15 eV, the mean ε₂, smoothed by 0.1 eV, has peaks of 4.0 at 11.8 eV and 2.8 at 14.6 eV."]}, "run_times": {"this_property": ["HSE06 single point with band energies (76 atoms, 8 k-points, bands at 4 k-points): 45 s on 32 vCPUs (AMD EPYC).", "r²SCAN single point with independent-particle optics (76 atoms, 24 k-points, 12-point k-mesh for the optics, 463 bands, k·p interpolation between the k-points): 2.0 min on 16 vCPUs (AMD EPYC).", "r²SCAN single point with independent-particle optics (76 atoms, 24 k-points, 1 k-point for the optics, 155 empty bands): 35 s on 16 vCPUs (AMD EPYC).", "Together these used 66 vCPU-minutes."]}}